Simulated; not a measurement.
{"formula": "Au6Zn2In", "space_group": "C2/m", "property": "plasma frequency and Fermi velocity", "method": {"name": "r²SCAN", "program": "The DFT code and BoltzTraP2 26.3.1", "known_error": "In our tests on 28 metals, its plasma frequencies missed the measured ones by 13% in the median and were mostly too high, most of all in the magnets Fe and FeSn, at 1.7 and 2.6 times the measured."}, "notes": ["BoltzTraP2 interpolated the bands from 2431 irreducible k-points. The sums over the Fermi surface are at 300 K, without spin–orbit coupling. The plasma frequency is Drude's, unscreened. All electrons are taken to have one mean free path λ, which isn't calculated. Correlations that make electrons heavier are left out."], "values": {"plasma_frequency_eV": 6.89, "rms_fermi_velocity_1e5_m_per_s": 11.1, "resistivity_times_mean_free_path_1e-16_ohm_m2": 11.9, "lowest_plasma_frequency_eV": 6.52, "highest_plasma_frequency_eV": 7.18, "resistivity_times_mean_free_path_along_best_axis_1e-16_ohm_m2": 10.9, "resistivity_times_mean_free_path_along_worst_axis_1e-16_ohm_m2": 13.4}, "structure": {"cell": {"a": 11.937, "b": 4.315, "c": 8.025, "beta": 123.52}, "sites": [["Au", "4i", 0.0746, 0, 0.4134], ["Au", "4i", 0.2729, 0, 0.3424], ["Au", "4i", 0.4242, 0, 0.1576], ["Zn", "4i", 0.201, 0, 0.8163], ["In", "2a", 0, 0, 0]], "relaxed_in": "r²SCAN", "starting_structure": "a calculated one from the Alexandria database"}, "ground_state": {"method": "r²SCAN", "program": "dft", "energy_above_hull_meV_per_atom": 81, "magnetic_order": "none"}, "notes_on_the_results": {"notes": ["The plasma frequency is 7.18 eV along b, 6.97 at 17° from c and 6.52 at 17° from the normal to the bc plane, with a root mean square of 6.89. On their own k-mesh, these sums have 0.28 states per eV and atom at the Fermi level.", "The resistivity times λ is 10.9 × 10⁻¹⁶ Ω m² along b, 11.8 at 5° from [10−1] and 13.4 at 21° from [101], with a harmonic mean of 11.9."]}, "run_times": {"this_property": ["r²SCAN single point with band energies, 9 runs (9 atoms, 288 k-points): from 11 s (bands at 320 k-points) to 60 s (bands at 810 k-points) on 16 vCPUs, summing to 4.6 min.", "BoltzTraP2, band interpolation and Boltzmann transport, 4 runs (9 atoms, 6 bands): from 19 s (319 irreducible k-points) to 39 s (2,431 irreducible k-points) on 4 vCPUs (Intel Xeon), summing to 1.7 min.", "Together these used 80 vCPU-minutes."]}}